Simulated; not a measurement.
{"formula": "Sr3ZrF10", "space_group": "Cmcm", "property": "relaxed structure and formation energy", "method": {"name": "r²SCAN", "program": "dft", "known_error": "On oxides and halides in our tests, it missed measured formation enthalpies by 0.07 eV per atom and volumes by 1% on average. Its competing phases and elements may have used any of our builds. Put on one zero, their energies agreed within 0.13 meV per atom in nine of ten, but about one magnetic run in fifty ended in another state."}, "notes": ["The hull is built from a list of measured and predicted phases of these elements, in the same method. Most of those were relaxed by a learned potential and then loosely by DFT, which in a few left the potential's cell as it was.", "In our tests the cohesive energies of 22 transition metals missed by 0.4 eV per atom on average, and a compound carries its elements' errors in proportion.", "A label such as Sr1 counts that element's sites, in the structure's order.", "The formation energy is relative to fcc Sr (ferromagnetic in r²SCAN, unlike the real metal; the moments lower that metal by about 8 meV per Sr atom), ω-Zr (lower in r²SCAN than its usual form) and F₂ molecules.", "Our list of phases has no other structure of this formula, so none was compared.", "The gap of a halide in r²SCAN is typically 25 to 35% too narrow, by our tests."], "caution": "Some of these results are doubtful; see the notes after them.", "structure": {"cell": {"a": 10.435, "b": 12.661, "c": 5.857}, "sites": [["Sr", "4c", 0, 0.1083, 0.25], ["Sr", "8g", 0.2162, 0.3911, 0.25], ["Zr", "4c", 0, 0.6822, 0.25], ["F", "8e", 0.1367, 0, 0], ["F", "8f", 0, 0.3989, 0.0486], ["F", "8g", 0.1693, 0.5924, 0.25], ["F", "16h", 0.1222, 0.2248, 0.5304]], "relaxed_in": "r²SCAN", "before_relaxation": {"source": "a guess, made by putting other elements into another crystal's structure, and relaxing or resizing it with learned potentials", "space_group": "Cmcm", "cell": {"a": 10.446, "b": 12.66, "c": 5.839}, "sites": [["Sr", "4c", 0, 0.1085, 0.25], ["Sr", "8g", 0.2163, 0.3909, 0.25], ["Zr", "4c", 0, 0.6821, 0.25], ["F", "8e", 0.1366, 0, 0], ["F", "8f", 0, 0.3992, 0.0491], ["F", "8g", 0.1693, 0.5925, 0.25], ["F", "16h", 0.1222, 0.2252, 0.5297]]}}, "values": {"formation_energy_eV_per_atom": -4.204, "energy_above_hull_meV_per_atom": 2, "cohesive_energy_eV_per_atom": 5.62, "band_gap_eV": 6.65, "gap_is_direct": true, "least_direct_gap_eV": 6.65, "density_g_per_cm3": 4.67, "volume_Å3_per_atom": 13.82, "magnetic_order": "none", "dimensions_of_bonding": 3, "is_polar": false, "nearest_neighbours_Å": {"Zr–F": 2.03, "Sr–F": 2.46}, "neighbours": {"Sr1": "8 F (4 at 2.46 and 4 at 2.55 Å) [SrF₈ cube]", "Sr2": "11 F at 2.53 to 2.98 Å", "Zr": "8 F (2 at 2.03, 2 at 2.10 and 4 at 2.16 Å) [ZrF₈ square antiprism]", "F1": "4 Sr (2 at 2.46 and 2 at 2.53 Å)", "F2": "1 Zr at 2.03 Å and 2 Sr at 2.55 Å", "F3": "1 Zr at 2.10 Å and 3 Sr (1 at 2.60 and 2 at 2.98 Å)", "F4": "1 Zr at 2.16 Å and 3 Sr (1 at 2.55, 1 at 2.58 and 1 at 2.84 Å)"}, "shortest_distances_of_other_pairs_Å": {"Sr–Zr": 3.81}, "lowest_mixture_of_other_formulas": [{"formula": "Sr5Zr3F22", "space_group": "P2_12_12", "share_of_atoms": 0.714, "formation_energy_eV_per_atom": -4.192, "structure_is_from": "the Materials Project"}, {"formula": "SrF2", "space_group": "Fm-3m", "share_of_atoms": 0.286, "formation_energy_eV_per_atom": -4.24, "structure_is_from": "the Materials Project"}], "energy_above_that_mixture_meV_per_atom": 2}, "notes_on_the_results": {"notes": ["A learned potential took the relaxation's first steps, and DFT finished it. Its relaxation looked for no distortion of lower symmetry, except any that an order of spins or orbitals brings. A separate calculation of its harmonic phonons, in the same method, gave an imaginary mode. That may mean that the crystal would distort at 0 K. These values are for the structure as given.", "Through its 8 F, Sr1 shares edges with 10 Sr and 2 Zr. Through its 11 F, Sr2 shares faces with 2 Sr and 2 Zr, edges with 7 Sr and 1 Zr, and corners with 2 Sr and 1 Zr. Through its 8 F, Zr shares faces with 4 Sr, edges with 4 Sr, and corners with 2 Sr.", "The relaxed crystal is itself among the listed phases, one built by analogy with a form of Ba₃ZrF₁₀.", "No moments survive from a start with parallel spins.", "The band gap is direct, at the zone-boundary point k = (0, 1, 0). Here k is in the reciprocal axes of the conventional cell."]}, "run_times": {"relaxation_and_ground_state": ["The learned potential PET-MAD, first guess at the structure, which DFT may not use (28 atoms): 10 s on 4 vCPUs (AMD EPYC).", "r²SCAN single point (28 atoms, 32 k-points, spin-polarised): 30 s on 4 vCPUs (AMD EPYC).", "r²SCAN single point (28 atoms, 120 k-points): 12 s on 16 vCPUs (AMD EPYC).", "r²SCAN relaxation (28 atoms, 32 k-points, 4 steps): 9 s on 16 vCPUs (AMD EPYC).", "r²SCAN single point with band energies (28 atoms, 32 k-points, bands at 33 k-points): 13 s on 16 vCPUs (AMD EPYC).", "r²SCAN single point with band energies (28 atoms, 32 k-points, bands at 9 k-points): 21 s on 4 vCPUs (AMD EPYC).", "Together these used 13 vCPU-minutes."]}}